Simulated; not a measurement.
{"formula": "NbRhP", "space_group": "Pnma", "property": "relaxed structure and formation energy", "method": {"name": "r²SCAN", "program": "dft", "known_error": "On compounds other than oxides and halides in our tests, it missed measured formation enthalpies by 0.06 eV per atom and volumes by 1.6% on average. Its competing phases and elements may have used any of our builds. Put on one zero, their energies agreed within 0.13 meV per atom in nine of ten, but about one magnetic run in fifty ended in another state."}, "notes": ["The hull is built from a list of measured and predicted phases of these elements, in the same method. Most of those were relaxed by a learned potential and then loosely by DFT, which in a few left the potential's cell as it was.", "In our tests the cohesive energies of 22 transition metals missed by 0.4 eV per atom on average, and a compound carries its elements' errors in proportion.", "The states at the Fermi level are averaged over about 0.1 eV.", "The formation energy is relative to bcc Nb, fcc Rh and black P (measured enthalpies usually start from red P or else from white P, which lies higher).", "Our list of phases has no other structure of this formula, so none was compared."], "caution": "Some of these results are doubtful; see the notes after them.", "structure": {"cell": {"a": 6.352, "b": 3.744, "c": 7.156}, "sites": [["Nb", "4c", 0.0304, 0.25, 0.1665], ["Rh", "4c", 0.1483, 0.25, 0.5612], ["P", "4c", 0.2653, 0.25, 0.874]], "relaxed_in": "r²SCAN", "before_relaxation": {"source": "a calculated one from the Materials Project", "space_group": "Pnma", "cell": {"a": 6.373, "b": 3.758, "c": 7.161}, "sites": [["Nb", "4c", 0.0304, 0.25, 0.1662], ["Rh", "4c", 0.1477, 0.25, 0.5615], ["P", "4c", 0.2661, 0.25, 0.8746]]}}, "values": {"formation_energy_eV_per_atom": -0.975, "energy_above_hull_meV_per_atom": 0, "cohesive_energy_eV_per_atom": 6.06, "band_gap_eV": 0.0, "states_at_fermi_level_per_eV_per_atom": 0.59, "unenhanced_sommerfeld_coefficient_mJ_per_K2_per_mol_of_atoms": 1.39, "density_g_per_cm3": 8.85, "volume_Å3_per_atom": 14.18, "magnetic_order": "none", "dimensions_of_bonding": 3, "is_polar": false, "nearest_neighbours_Å": {"Rh–P": 2.36, "Nb–P": 2.57}, "neighbours": {"Nb": "5 P (1 at 2.57, 2 at 2.67 and 2 at 2.72 Å), 6 Rh (2 at 2.87, 2 at 2.92 and 2 at 2.93 Å) and 4 Nb (2 at 3.06 and 2 at 3.39 Å)", "Rh": "4 P (1 at 2.36, 2 at 2.37 and 1 at 2.48 Å), 2 Rh at 2.80 Å and 6 Nb (2 at 2.87, 2 at 2.92 and 2 at 2.93 Å) [RhP₄ tetrahedron, angles 98 to 118°]", "P": "4 Rh (1 at 2.36, 2 at 2.37 and 1 at 2.48 Å) and 5 Nb (1 at 2.57, 2 at 2.67 and 2 at 2.72 Å)"}, "lowest_mixture_of_other_formulas": [{"formula": "NbP", "space_group": "I4_1md", "share_of_atoms": 0.533, "formation_energy_eV_per_atom": -1.107, "structure_is_from": "the Materials Project"}, {"formula": "NbRh3", "space_group": "P6_3/mmc", "share_of_atoms": 0.267, "formation_energy_eV_per_atom": -0.582, "structure_is_from": "the Materials Project"}, {"formula": "Rh2P", "space_group": "Fm-3m", "share_of_atoms": 0.2, "formation_energy_eV_per_atom": -0.844, "structure_is_from": "the Materials Project"}], "energy_above_that_mixture_meV_per_atom": -60}, "measured": ["Measured: band gap 0 eV (C37 (Co2Si type), a metal, no gap)."], "notes_on_the_results": {"notes": ["A learned potential took the relaxation's first steps, and DFT finished it. Its relaxation looked for no distortion of lower symmetry, except any that an order of spins or orbitals brings. A separate calculation of its harmonic phonons, in the same method, gave an imaginary mode. That may mean that the crystal would distort at 0 K, but in a metal or a magnet it can also be only an error of that calculation. These values are for the structure as given.", "Through its 5 P, Nb shares edges with 6 Nb and 6 Rh, and corners with 8 Nb (Nb–P–Nb 136 to 139°) and 8 Rh. Through its 4 P, Rh shares edges with 6 Nb and 2 Rh, and corners with 8 Nb and 8 Rh (Rh–P–Rh 105 to 128°).", "The relaxed crystal is itself among the listed phases, one from the Materials Project, and the Materials Project or the COD lists a sample in its space group.", "No lower state came from starting with parallel or opposed spins."]}, "run_times": {"relaxation_and_ground_state": ["r²SCAN single point, 8 runs (12 atoms): from 7 s (200 k-points, light settings) to 32 s (200 k-points, spin-polarised, light settings) on 4 vCPUs, summing to 2.5 min.", "r²SCAN single point, 4 runs: from 5 s (12 atoms, 540 k-points) to 18 s (24 atoms, 96 k-points, spin-polarised, light settings) on 16 vCPUs (AMD EPYC), summing to 49 s.", "r²SCAN relaxation (12 atoms, 224 k-points, 7 steps): 13 s on 16 vCPUs (AMD EPYC).", "r²SCAN single point with band energies (12 atoms, 270 k-points, bands at 246 k-points): 11 s on 16 vCPUs (AMD EPYC).", "Together these used 30 vCPU-minutes."]}}